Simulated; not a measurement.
{"formula": "KPrPdO3", "space_group": "C2/m", "property": "Seebeck coefficient against doping and temperature", "of": {"carriers": "holes"}, "method": {"name": "Boltzmann equation at a constant relaxation time, on r²SCAN's bands with spin–orbit coupling", "program": "VASP 6.6.1 and BoltzTraP2 26.3.1", "known_error": "In our tests on 18 doped crystals with gaps under 1 eV in r²SCAN, it missed 76 measured coefficients by 24 μV/K in the median, and nine in ten by under 100."}, "notes": ["The bands are VASP's, with its own PAW files, since our DFT code can't give spin–orbit coupling with the PAW files that we made to hold 4f in the core. So their gap without the coupling can differ from the ground state's.", "BoltzTraP2 interpolated the bands from 589 k-points that symmetry leaves distinct, and misses further points near the edges by about 1 meV.", "Each mass is that of one parabolic band with as many holes and the same conductivity or Seebeck coefficient. Those are of the holes alone, and count the undoped crystal's own among them.", "While one sign of carrier conducts, the coefficient depends on how the relaxation time changes with energy, and not on its length. The second set of values has scattering in proportion to the density of states, which in doped crystals missed measurements by more, nearly always falling short, and sometimes had the wrong sign.", "Doping only moves the Fermi level in the static crystal's bands, which is crude at 10²¹ per cm³. Phonon drag and polarons are left out, and whether the crystal can be so doped or so heated isn't calculated.", "The remaining notes are on the crystal's structure and ground state.", "Pr is calculated as trivalent, with its 4f electrons held in the core, so their moment and levels are left out. Its PAW file is pslibrary's, regenerated with an added f projector that was set by agreement with VASP.", "Pr's filled 4f level can really lie above the anions' bands, and narrow the gap greatly."], "caution": "Some of these results are doubtful; see the notes after them.", "structure": {"cell": {"a": 13.348, "b": 3.966, "c": 7.435, "beta": 105.3}, "sites": [["K", "4i", 0.1425, 0, 0.0652], ["Pr", "4i", 0.1495, 0, 0.5806], ["Pd", "4i", 0.4939, 0, 0.7279], ["O", "4i", 0.0064, 0, 0.3028], ["O", "4i", 0.3332, 0, 0.6359], ["O", "4i", 0.3484, 0, 0.2157]], "relaxed_in": "r²SCAN", "starting_structure": "a measured one from the Crystallography Open Database"}, "values": {"net_doping_per_cm3": [1e+18, 1e+19, 1e+20, 1e+21], "seebeck_coefficient_microvolt_per_K": {"300 K": [760, 562, 364, 168], "600 K": [451, 598, 404, 202], "900 K": [-361, -21, 408, 224]}, "seebeck_coefficient_with_scattering_by_density_of_states_microvolt_per_K": {"300 K": [752, 554, 358, 182], "600 K": [-77, 595, 416, 215], "900 K": [-500, -374, 363, 224]}, "seebeck_coefficient_by_axis_microvolt_per_K": {"best conducting": {"300 K": [765, 567, 369, 171], "600 K": [449, 600, 406, 203], "900 K": [-363, -24, 408, 224]}, "second": {"300 K": [674, 475, 276, 73], "600 K": [660, 530, 333, 136], "900 K": [-403, 304, 394, 211]}, "third": {"300 K": [718, 519, 322, 128], "600 K": [-130, 560, 384, 190], "900 K": [105, -219, 394, 272]}}, "conductivity_over_relaxation_time_1e18_per_ohm_m_s": {"300 K": [0.009, 0.09, 0.9, 9.2], "600 K": [0.012, 0.089, 0.88, 8.8], "900 K": [0.26, 0.2, 0.83, 8.0]}, "conductivity_over_relaxation_time_by_axis_1e18_per_ohm_m_s": {"best conducting": {"300 K": [0.026, 0.26, 2.6, 27], "600 K": [0.034, 0.26, 2.6, 26], "900 K": [0.77, 0.59, 2.4, 23]}, "second": {"300 K": [0.0014, 0.014, 0.14, 0.87], "600 K": [0.00078, 0.0071, 0.069, 0.54], "900 K": [0.0088, 0.0076, 0.051, 0.44]}, "third": {"300 K": [0.0001, 0.001, 0.01, 0.085], "600 K": [0.00018, 0.00076, 0.0075, 0.068], "900 K": [0.0041, 0.004, 0.0075, 0.069]}}, "undoped_seebeck_coefficient_microvolt_per_K": {"600 K": -541, "900 K": -385}, "undoped_seebeck_coefficient_with_scattering_by_density_of_states_microvolt_per_K": {"600 K": -716, "900 K": -503}, "undoped_seebeck_coefficient_by_axis_microvolt_per_K": {"best conducting": {"600 K": -544, "900 K": -387}, "second": {"600 K": -620, "900 K": -423}, "third": {"600 K": 161, "900 K": 74}}, "undoped_conductivity_over_relaxation_time_1e18_per_ohm_m_s": {"600 K": 0.013, "900 K": 0.28}, "undoped_conductivity_over_relaxation_time_by_axis_1e18_per_ohm_m_s": {"best conducting": {"600 K": 0.038, "900 K": 0.83}, "second": {"600 K": 0.00055, "900 K": 0.0096}, "third": {"600 K": 0.00023, "900 K": 0.0041}}, "undoped_carriers_of_each_sign_per_cm3": {"600 K": 2.2e+17, "900 K": 5e+18}, "fermi_level_below_the_valence_band_top_eV": {"300 K": [-0.17, -0.11, -0.05, 0.03], "600 K": [-0.38, -0.26, -0.14, -0.01], "900 K": [-0.47, -0.41, -0.24, -0.05]}, "conductivity_mass_in_electron_masses": {"300 K": [3.1, 3.1, 3.1, 3.1], "600 K": [3.2, 3.2, 3.2, 3.2], "900 K": [3.4, 3.4, 3.4, 3.5]}, "seebeck_mass_in_electron_masses": {"300 K": [7.9, 7.9, 7.8, 7.2], "600 K": [5.4, 5.4, 5.4, 4.9], "900 K": [4.3, 4.3, 4.2, 3.9]}, "highest_power_factor_over_relaxation_time_1e10_W_per_m_K2_s": {"300 K": 26, "600 K": 36, "900 K": 40}, "doping_at_that_power_factor_per_cm3": {"300 K": 1e+21, "600 K": 1e+21, "900 K": 1e+21}, "seebeck_coefficient_at_that_power_factor_microvolt_per_K": {"300 K": 171, "600 K": 202, "900 K": 224}, "gap_of_these_bands_eV": 0.82}, "ground_state": {"method": "r²SCAN", "program": "our DFT code", "energy_above_hull_meV_per_atom": 0, "magnetic_order_without_4f_moments": "none"}, "notes_on_the_results": {"notes": ["The undoped crystal's own electrons and holes change the coefficient by 10 μV/K or more up to 10¹⁸ per cm³ at 600 K and up to 10²⁰ at 900 K, and the second set's often at heavier doping and lower temperature too. Those values, of which some even have their sign reversed, hang on the gap, and on giving electrons and holes the same relaxation time. r²SCAN usually makes a gap too narrow. In our DFT code and without spin–orbit coupling, HSE06 gives these bands a gap of 2.33 eV.", "The bands have a gap of 0.82 eV, against a gap of 0.82 eV without spin–orbit coupling. The 4f electrons of Pr are held in the core. That leaves out their moments, which would scatter the carriers, and their levels, which may lie in the gap and trap them.", "Within 0.3 eV of their top, the valence bands have maxima at the zone-boundary point k = (0.5, 0.5, 0) (one valley) and at the zone-boundary point k = (0.5, 0.5, 0) (one valley, 0.04 eV lower). Here k is in the reciprocal axes of the conventional cell. Valleys with a barrier of under 15 meV between them count as one.", "The undoped values hang on the gap, and the coefficient above all on the assumption that electrons and holes have the same relaxation time. At 300 K the gap is too wide for the sums to give them.", "The values without an axis are for grains of all orientations side by side. In so low a symmetry the axes are the conductivity's principal ones, which are found anew at each doping and temperature. It can conduct under 5% as well along the second and along the third as it does at best, so the coefficient there is of little use, and a few carriers of the other sign can set it.", "The highest power factor is sought among the dopings of 10¹⁷ to 10²¹ per cm³ that give the coefficient the carriers' own sign, and leave the Fermi level within 0.5 eV of the gap. At 600 and 900 K it is still rising at one of those limits.", "The remaining notes are on the crystal's structure and ground state.", "In our tests on compounds of Rh, Ir, Pd, Pt or Au with oxygen or a halogen, so narrow a gap in r²SCAN was typically 45 to 65% narrower than HSE06's, which may itself be too wide."]}, "run_times": {"this_property": ["VASP, r²SCAN single point (12 atoms, 30 k-points, light settings): 87 s on 4 vCPUs (AMD EPYC).", "VASP, r²SCAN single point (12 atoms, 120 k-points): 1.9 min on 16 vCPUs (AMD EPYC).", "VASP, r²SCAN single point with band energies (12 atoms, 120 k-points, bands at 208 k-points): 7.3 min on 16 vCPUs (AMD EPYC).", "VASP, r²SCAN+SOC single point with band energies, 4 runs (12 atoms, 120 k-points): from 20 min (bands at 29 k-points) to 90 min (bands at 283 k-points) on 16 vCPUs (AMD EPYC), summing to 3.9 h.", "BoltzTraP2, band interpolation and Boltzmann transport (12 atoms, 9 bands, 589 irreducible k-points): 28 s on 4 vCPUs (AMD EPYC).", "BoltzTraP2, band interpolation and search for valleys (12 atoms, 9 bands, 589 irreducible k-points): 26 s on 4 vCPUs (AMD EPYC).", "Together these used 64 vCPU-hours."]}}